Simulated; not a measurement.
{"formula": "Ca7Ni4Sn13", "space_group": "P4/m", "property": "core-level shift in X-ray photoemission", "of": {"line": "Sn 3d", "reference": "white tin, in space group 141"}, "method": {"name": "r²SCAN without spin–orbit coupling, with a core electron lifted to the Fermi level on one atom in a supercell of 48 atoms, and the valence electrons relaxed (ΔSCF). Our own script subtracts the reference crystal's result", "program": "VASP 6.6.1", "known_error": "In our tests on 43 lines of metals it missed the measured shifts by 0.3 eV on average, and Pd's and Pt's in intermetallics were about 0.6 too high."}, "notes": ["The sites of Sn are numbered as the structure lists them, and a value without a site is the mean over its atoms.", "A positive shift is a higher binding energy than the reference's. The initial-state part is from the level's depth in the ground state, and the screening part is positive where the hole is screened less well than in the reference. Satellites, vibrations and surfaces are left out.", "The level's depth is from the crystal's own cell, and the screening part from two runs of the supercell with the same settings, with the hole and without. There the hole's atom is a species of its own, and the others may have softer PAW files.", "The reference was calculated at its measured structure."], "structure": {"cell": {"a": 11.209, "c": 4.586}, "sites": [["Ca", "1a", 0, 0, 0], ["Ca", "2f", 0, 0.5, 0.5], ["Ca", "4k", 0.3299, 0.3386, 0.5], ["Ni", "4j", 0.1194, 0.7255, 0], ["Sn", "1c", 0.5, 0.5, 0], ["Sn", "4j", 0.1104, 0.2844, 0], ["Sn", "4j", 0.2134, 0.5192, 0], ["Sn", "4k", 0.076, 0.8091, 0.5]], "relaxed_in": "r²SCAN", "starting_structure": "a measured one from the Crystallography Open Database"}, "values": {"binding_energy_from_the_fermi_level_eV": 484.67, "binding_energy_shift_eV": -0.23, "initial_state_part_eV": -0.29, "screening_part_eV": 0.06, "binding_energy_from_the_fermi_level_by_site_eV": {"Sn1": 484.73, "Sn2": 484.83, "Sn3": 484.39, "Sn4": 484.77}, "binding_energy_shift_by_site_eV": {"Sn1": -0.17, "Sn2": -0.07, "Sn3": -0.51, "Sn4": -0.13}, "initial_state_part_by_site_eV": {"Sn1": -0.27, "Sn2": -0.13, "Sn3": -0.53, "Sn4": -0.21}, "screening_part_by_site_eV": {"Sn1": 0.1, "Sn2": 0.06, "Sn3": 0.02, "Sn4": 0.09}, "counted_from": "the Fermi level", "reference_counted_from": "the Fermi level"}, "ground_state": {"method": "r²SCAN", "program": "our DFT code", "energy_above_hull_meV_per_atom": 1, "magnetic_order": "none"}, "run_times": {"this_property": ["VASP, r²SCAN ground state with its core levels, 2 runs: 51 s (2 atoms, 4,320 k-points) and 24 min (24 atoms, 192 k-points) on 16 vCPUs (AMD EPYC).", "VASP, r²SCAN ΔSCF core-level binding energy from a ground state and a core-hole run, 5 runs: from 2.8 min (32 atoms, 3×3×3 k-mesh) to 18 min (48 atoms, 24 k-points) on 16 vCPUs, summing to 61 min.", "Together these used 23 vCPU-hours.", "Its runs, timed or not, include those on its reference."]}}